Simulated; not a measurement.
{"material": "amorphous Ge₂₂Sb₁₈Se₆₀", "family": "infrared chalcogenide glasses", "design": {"base": "Se", "second": "Sb", "second_percent": 18, "third": "Ge", "third_percent": 22, "fourth": null, "fourth_percent": 0}, "nominal_atomic_percent": {"Ge": 22.0, "Sb": 18.0, "Se": 60.0}, "method": "One cell of this glass, which learned potentials quenched from the melt and DFT then relaxed. One cell's values scatter about the glass's. The melts were cooled under a load, which was chosen to bring six trial glasses near their measured densities. So fast a quench leaves more disorder than a real glass has, and the composition may really crystallise or unmix. VASP then calculated the cells in r²SCAN+rVV10 at one k-point, without spin. A cell counts as relaxed if no force is over 0.15 eV/Å. A learned potential proposes how the ions follow a strain or a field, and directions in which it slides are pinned. That can leave one cell's modulus a fifth too high. The moduli are Voigt's averages, an upper bound. Neighbours are counted within 0.4 Å of the sum of their covalent radii but not across four-membered rings, and their means are over the atoms. The mean bond length averages each kind of bond's median. The formation energy is from the elements' crystals and molecules, whose runs had their own cutoff and k-meshes, with no correction. The electrons' responses are plain r²SCAN's. The spectrum is of independent electrons on a finer mesh, with the empty bands raised by HSE06's shift. Tauc's line is fitted where α is 100,000 to 400,000 per cm. The index is at 1550 nm, from that spectrum alone. The index leaves out the defects' absorption, below the Tauc gap or under 0.25 eV in r²SCAN. A nearly gapless cell's index can be a fifth from the others'.", "check_against_measurements": {"summary": "Against measurements on chalcogenide films and glasses, this method's mean error, and its root-mean-square error in a change, were: density 3% low and 4% (32 cases, and 1 with no value); Young's modulus 14% low and 20% (32 cases); index 7% high and 11% (18 cases); dielectric constant κ 4% high and 24% (8 cases, and 2 with no value); Tauc gap 22% low and 29% (27 cases). Over amorphous materials of all sorts, they were 1% high and 2% for 50 bond lengths, and 1% high and 13% for 53 coordination numbers. Between like materials the Tauc gap did no better than predicting no change. There were too few cases to judge dielectric constant κ. No formation energy or thermal conductivity was compared.", "properties": {"density": {"bar": "met", "least_change_taken_as_resolved": "10%"}, "Young's modulus": {"bar": "missed, with an error in a change of 20%, against a bar of 13% and 44% for predicting no change", "least_change_taken_as_resolved": "22%"}, "refractive index": {"bar": "missed, with an error in a change of 11%, against a bar of 3.5% and 22% for predicting no change", "least_change_taken_as_resolved": "13%"}, "mean bond length": {"bar": "missed, with an error in a change of 2.7% among films, against a bar of 2% and 22% for predicting no change", "least_change_taken_as_resolved": "4%"}, "mean coordination number": {"bar": "missed, with an error in a change of 13% (15% among films), against a bar of 10% and 69% for predicting no change", "least_change_taken_as_resolved": "17%"}}, "failed": {"Tauc gap, between like materials": "an error in a change of 29%, against a bar of 9% and 24% for predicting no change"}}, "atoms_in_the_cell": {"Ge": 22, "Sb": 18, "Se": 60}, "density_g_per_cm3": 4.632, "mean_coordination": 2.64, "mean_bond_length_angstrom": 2.5, "formation_energy_ev_per_atom": -0.176, "static_dielectric_constant": 15.694, "refractive_index": 2.887, "tauc_gap_ev": 1.426, "electronic_dielectric_constant": 7.807, "hse06_gap_between_levels_at_gamma_ev": 1.234, "failures": ["It gave no elastic constants. They came out unstable, which this method's noise can cause."], "structure_from_the_learned_potential": {"cubic_cell_side_angstrom": 14.461, "positions_angstrom": {"Ge": [[2.888, 13.322, 12.388], [8.649, 10.577, 10.099], [7.842, 12.232, 13.149], [2.923, 10.447, 5.587], [2.172, 3.269, 3.645], [5.395, 13.563, 0.94], [13.001, 2.979, 13.657], [12.638, 5.43, 9.823], [3.066, 14.419, 3.877], [13.073, 5.087, 6.811], [11.758, 9.783, 8.962], [4.852, 1.39, 12.95], [13.061, 11.275, 5.999], [8.163, 4.926, 3.619], [12.306, 0.243, 0.535], [7.157, 2.842, 9.962], [9.877, 13.783, 6.008], [4.202, 7.291, 10.604], [8.418, 9.424, 1.367], [10.544, 9.175, 13.203], [6.05, 4.834, 12.877], [4.389, 7.715, 7.566]], "Sb": [[1.503, 8.676, 2.31], [5.945, 10.954, 3.61], [0.908, 10.409, 8.793], [2.791, 5.659, 0.19], [5.172, 6.099, 4.33], [2.384, 1.72, 14.107], [10.964, 8.398, 2.43], [8.82, 9.73, 6.495], [1.874, 1.935, 6.702], [11.373, 12.216, 2.773], [13.793, 6.259, 13.514], [10.843, 2.162, 3.267], [3.346, 9.537, 13.319], [12.479, 11.167, 11.123], [11.763, 5.665, 3.347], [9.516, 5.464, 11.372], [8.341, 14.317, 9.17], [10.024, 2.987, 7.116]], "Se": [[5.929, 11.421, 0.207], [0.335, 3.891, 12.435], [6.58, 0.986, 0.118], [1.111, 9.95, 0.088], [0.617, 1.606, 4.394], [11.943, 1.032, 12.777], [1.214, 4.858, 2.125], [12.116, 13.765, 4.838], [7.055, 6.771, 2.646], [0.158, 4.902, 8.613], [12.756, 10.016, 3.792], [6.316, 7.52, 6.238], [2.206, 7.663, 11.809], [12.88, 7.286, 11.29], [11.3, 3.634, 10.645], [5.725, 13.599, 3.296], [4.758, 9.227, 9.337], [7.157, 10.236, 11.833], [3.875, 0.491, 6.153], [8.966, 1.618, 5.024], [13.504, 8.894, 7.588], [6.032, 7.088, 12.167], [5.074, 11.262, 6.038], [9.154, 3.672, 1.907], [2.514, 10.876, 3.283], [1.628, 11.96, 6.867], [10.135, 0.25, 1.574], [13.714, 2.016, 1.285], [6.441, 3.897, 4.85], [2.964, 13.632, 0.439], [7.414, 11.155, 8.141], [4.987, 13.931, 11.526], [2.216, 11.253, 11.603], [10.144, 12.332, 10.891], [9.761, 8.545, 9.493], [2.652, 4.287, 5.747], [8.255, 4.066, 13.19], [5.013, 4.275, 0.471], [13.335, 12.677, 1.1], [3.891, 2.04, 2.656], [13.879, 12.484, 9.315], [8.504, 1.412, 11.253], [12.467, 8.675, 0.345], [8.466, 11.261, 4.387], [1.287, 0.538, 12.029], [9.018, 7.568, 14.32], [6.727, 1.64, 8.001], [5.05, 3.236, 11.274], [3.93, 5.729, 8.832], [7.838, 5.02, 9.409], [9.745, 11.172, 0.116], [11.277, 6.147, 7.976], [12.445, 2.87, 6.212], [10.686, 0.582, 8.164], [3.809, 7.732, 1.441], [13.703, 6.394, 4.949], [11.698, 4.906, 14.218], [10.838, 11.331, 7.28], [2.451, 8.183, 6.218], [9.83, 5.687, 5.145]]}}, "structure_relaxed_by_dft": {"cubic_cell_side_angstrom": 14.513, "positions_angstrom": {"Ge": [[2.815, 13.357, 12.562], [8.834, 10.705, 10.082], [8.215, 12.344, 13.268], [3.054, 10.629, 5.572], [2.218, 3.251, 3.703], [5.454, 13.777, 0.798], [12.96, 2.916, 13.867], [12.58, 5.243, 9.845], [3.393, 0.012, 3.914], [12.952, 5.007, 6.745], [11.936, 9.856, 8.935], [4.268, 1.748, 13.008], [13.335, 12.07, 6.176], [8.124, 4.992, 3.624], [12.161, 0.135, 0.683], [6.867, 2.475, 10.134], [9.935, 13.806, 5.872], [4.194, 7.433, 10.658], [8.599, 9.007, 1.081], [10.685, 9.153, 12.996], [5.833, 4.983, 12.937], [4.379, 7.829, 7.589]], "Sb": [[1.423, 8.912, 2.413], [6.111, 11.123, 3.481], [1.091, 10.388, 8.836], [2.751, 5.674, 0.325], [5.13, 6.123, 4.382], [1.882, 1.598, 14.382], [11.055, 8.478, 2.408], [8.969, 9.759, 6.514], [2.07, 1.897, 6.785], [11.731, 11.856, 2.924], [13.681, 6.274, 13.651], [10.657, 2.216, 3.166], [3.472, 9.568, 13.579], [12.617, 10.988, 11.263], [11.692, 5.737, 3.289], [9.264, 5.279, 11.065], [8.671, 14.244, 9.25], [9.874, 2.759, 7.188]], "Se": [[6.179, 11.643, 0.179], [0.404, 3.618, 12.766], [6.262, 1.28, 14.354], [1.131, 10.023, 0.086], [0.771, 1.523, 4.516], [11.847, 1.002, 12.99], [1.145, 4.763, 2.212], [12.18, 13.914, 4.693], [7.035, 6.895, 2.745], [0.009, 4.745, 8.537], [13.432, 10.47, 4.314], [6.285, 7.555, 6.26], [2.289, 7.777, 12.014], [13.02, 7.126, 11.273], [11.217, 3.43, 10.602], [5.986, 13.807, 3.161], [4.797, 9.349, 9.345], [7.252, 10.582, 11.774], [4.176, 0.627, 6.187], [8.865, 1.552, 4.982], [13.715, 8.845, 7.789], [6.097, 7.199, 12.092], [5.241, 11.398, 5.934], [8.949, 3.716, 1.83], [2.67, 11.05, 3.267], [1.761, 12.072, 6.945], [10.021, 0.06, 1.747], [13.445, 1.989, 1.533], [6.437, 3.932, 4.883], [3.05, 13.563, 0.513], [7.568, 11.238, 8.101], [4.465, 0.029, 11.356], [2.692, 11.222, 11.66], [10.44, 12.359, 10.965], [9.908, 8.644, 9.436], [2.652, 4.312, 5.8], [7.959, 3.947, 12.976], [5.066, 4.576, 0.666], [13.412, 12.7, 1.075], [3.963, 2.138, 2.62], [14.177, 12.414, 9.642], [8.844, 1.315, 11.219], [12.518, 8.579, 0.243], [8.623, 11.198, 4.288], [0.78, 0.031, 12.573], [9.089, 7.497, 13.706], [7.24, 1.344, 7.832], [4.224, 3.782, 11.679], [3.753, 5.917, 8.874], [7.7, 4.678, 9.191], [9.949, 10.981, 0.075], [11.242, 6.088, 8.031], [12.346, 2.854, 6.032], [10.936, 0.433, 8.004], [3.668, 7.768, 1.671], [13.585, 6.449, 4.976], [11.602, 4.846, 14.174], [11.011, 11.385, 7.266], [2.488, 8.375, 6.182], [9.807, 5.77, 5.107]]}}, "run_times": ["melt and quench on a learned NEP in LAMMPS, and an anneal on PET-MAD-S 1.6, 6 runs (100 atoms): 854 to 956 s each on 4 vCPUs (AMD EPYC).", "r²SCAN+rVV10 relaxation in VASP, 6 runs (100 atoms): 924 to 1,416 s each on 16 vCPUs (AMD EPYC, Intel Xeon).", "r²SCAN response to a field in VASP, 4 runs (100 atoms): 1,661 to 2,506 s each on 16 vCPUs (AMD EPYC, Intel Xeon).", "r²SCAN+rVV10 force constants in VASP, 4 runs (100 atoms): 514 to 624 s each on 16 vCPUs (AMD EPYC, Intel Xeon).", "r²SCAN+rVV10 elastic constants in VASP, 5 runs (100 atoms): 620 to 1,216 s each on 16 vCPUs (AMD EPYC, Intel Xeon).", "HSE06 levels in VASP, 4 runs (100 atoms): 146 to 219 s each on 16 vCPUs (AMD EPYC, Intel Xeon).", "r²SCAN optical spectrum in VASP, 4 runs (100 atoms): 461 to 686 s each on 16 vCPUs (AMD EPYC, Intel Xeon).", "r²SCAN+rVV10 elastic constants in VASP, with no result: 977 s on 16 vCPUs (Intel Xeon)."]}